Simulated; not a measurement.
{"material": "amorphous La₀.₉Ti₀.₁O₁.₅₅ on monolayer WSe₂", "family": "amorphous insulators on monolayer channels", "design": {"channel": "WSe2", "host": "La", "guest": "Ti", "share": 0.1, "nitrogen": 0}, "what": "one periodic stack of amorphous La₀.₉Ti₀.₁O₁.₅₅ and monolayer WSe₂, with two interfaces", "formula": "La38Ti4W12H8O69Se24", "method": "A stack is periodic, with one perfect trigonal prismatic sheet of 12 formula units between the two faces of a film of the insulator. The film was melted and quenched alone by the learned potential PET-MAD, with every mass set to 25 u, and four hydrogens on each face, which extra anions balance (two H₂O in an oxide). Restraints kept it within 21 Å, the anions apart, and each hydrogen on an anion near its face. That potential, with D3's dispersion, laid the sheet on the film and set the stack's height. Then r²SCAN+rVV10 relaxed its atoms for up to about eight steps at Γ, and r²SCAN at one other k-point lined up the sheet and the film's middle by the potentials at their atoms. The insulator's edges are medians over 6 cells of the glass alone, which PET-MAD quenched and r²SCAN relaxed. They are from PBE0 with 1/ε∞ of exact exchange, in one snapshot of PET-MAD's zero-point and 300 K vibrations. The sheet is cut from the 2H crystal, as r²SCAN+rVV10 relaxes that. Its edges are the free sheet's in HSE06, each moved as spin–orbit coupling moves r²SCAN's. The code is our DFT code, but for the crystal, the spin–orbit shifts and the glass's ε∞, which are VASP's.", "check_against_measurements": {"summary": "This method failed its check, against 20 barriers for holes by photoemission on MoS₂ and WS₂ of one or more layers. A change of insulator was 1.31 eV off (root mean square), where 0.5 was allowed and predicting no change gives 1.28. The values were 1.0 eV off, and the worst, one each of TiO₂ and ZnO, 2.5 eV. Three changes of channel on silica were 0.95 eV off, against 0.57. Six conduction edges by internal photoemission were from 0.4 eV too low to 1.4 eV too high. These figures are from before hydrogen was tethered to the anions in the melt. The channel's gap, which the barrier for electrons subtracts, is unchecked, as are the density, the permittivity and the bonds.", "properties": {}}, "caveats": ["The barriers rest on the dipoles of the film's faces, which the potential and the assumed amount of hydrogen set, and the standard errors leave that out. The potential feels no long-range field, and nothing keeps a film unpolarised. So a stack's barriers are for the film's middle, between faces whose own can differ by 2 eV. An insulator that is grown on a sheet may meet it quite differently, and its screening of the sheet's gap isn't included.", "A stack has a gap if r²SCAN gives it over 0.3 eV at its one k-point. The others are averaged in, and the mean is unsound if they are the majority.", "By our own rule, a cell is partly crystallised if its cations' strongest Bragg peak is over half a perfect crystal's. Glassy ones have 0.15 to 0.4 of it, and some lie between.", "The hybrid's gaps of these glasses can miss those of real films by about 2 eV either way. Silica's is 9.9 eV against a measured 8.9 (Afanas'ev and Stesmans, 2000).", "The quick quench leaves defects in some films, such as molecules of water, or silicon with under four anions."], "this_stack": {"electron_barrier_ev": 3.205, "hole_barrier_ev": 0.146, "r2scan_gap_at_one_k_point_ev": 0.826}, "mean_of_all_stacks": {"electron_barrier_ev": 3.051, "hole_barrier_ev": 0.302, "percent_with_a_gap": 100.0}, "partly_crystallised": false, "strongest_bragg_peak_of_the_cations": 0.324, "closest_pair_across_without_hydrogen": {"atoms": "Se–O", "angstrom": 2.72}, "hydrogens_on_no_anion": 0, "oxygens_with_two_or_more_hydrogens": 0, "quench_ps": 15.6, "structure_from_learned_potential": {"lattice_angstrom": [[11.424, 0.0, 0.0], [-5.712, 9.894, 0.0], [0.0, 0.0, 25.122]], "sites_fractional": [["W", 0.1454, 0.6621, 0.0537], ["Se", 0.812, 0.3284, 0.9867], ["Se", 0.8132, 0.3276, 0.1179], ["W", 0.3142, 0.9984, 0.0538], ["Se", 0.9801, 0.663, 0.987], ["Se", 0.9786, 0.662, 0.1193], ["W", 0.1444, 0.1613, 0.0518], ["Se", 0.8141, 0.8306, 0.9876], ["Se", 0.8127, 0.8293, 0.1197], ["W", 0.313, 0.4942, 0.0523], ["Se", 0.9783, 0.1611, 0.9853], ["Se", 0.9805, 0.1628, 0.1193], ["W", 0.4813, 0.8311, 0.054], ["Se", 0.146, 0.4961, 0.9872], ["Se", 0.1461, 0.493, 0.1183], ["W", 0.4799, 0.3274, 0.0517], ["Se", 0.146, 0.9938, 0.9867], ["Se", 0.1453, 0.9971, 0.1186], ["W", 0.6479, 0.663, 0.053], ["Se", 0.3123, 0.3268, 0.9863], ["Se", 0.3128, 0.3271, 0.117], ["W", 0.8134, 0.9968, 0.0531], ["Se", 0.4816, 0.6639, 0.988], ["Se", 0.4793, 0.6608, 0.1187], ["W", 0.6448, 0.1611, 0.0528], ["Se", 0.3129, 0.8312, 0.9897], ["Se", 0.313, 0.8298, 0.1199], ["W", 0.8127, 0.4957, 0.0526], ["Se", 0.4792, 0.1605, 0.9857], ["Se", 0.4807, 0.1642, 0.12], ["W", 0.979, 0.8288, 0.0532], ["Se", 0.6469, 0.4965, 0.986], ["Se", 0.6448, 0.4941, 0.1181], ["W", 0.9792, 0.327, 0.0522], ["Se", 0.646, 0.995, 0.9869], ["Se", 0.6474, 0.9969, 0.1201], ["La", 0.6152, 0.36, 0.7449], ["O", 0.1016, 0.2349, 0.8438], ["La", 0.2948, 0.4473, 0.7264], ["La", 0.182, 0.9029, 0.4046], ["La", 0.5252, 0.534, 0.2502], ["O", 0.8605, 0.1329, 0.676], ["O", 0.4031, 0.1599, 0.764], ["O", 0.7921, 0.0336, 0.8372], ["Ti", 0.7897, 0.7891, 0.3544], ["La", 0.6359, 0.6512, 0.4922], ["O", 0.1446, 0.8745, 0.5586], ["La", 0.2988, 0.3662, 0.4672], ["O", 0.0107, 0.7058, 0.6583], ["O", 0.2367, 0.8584, 0.76], ["O", 0.9829, 0.2861, 0.4132], ["O", 0.6425, 0.2368, 0.3888], ["O", 0.8908, 0.3583, 0.853], ["O", 0.0213, 0.9556, 0.646], ["O", 0.8692, 0.0465, 0.4849], ["La", 0.3054, 0.1579, 0.2796], ["O", 0.4283, 0.5054, 0.5411], ["La", 0.035, 0.9961, 0.514], ["O", 0.3274, 0.7045, 0.8851], ["La", 0.381, 0.2825, 0.8436], ["O", 0.6961, 0.5021, 0.5406], ["O", 0.1413, 0.0899, 0.437], ["La", 0.9609, 0.6732, 0.2808], ["La", 0.9416, 0.6257, 0.5292], ["O", 0.2811, 0.9709, 0.6576], ["O", 0.128, 0.2246, 0.5398], ["La", 0.9144, 0.1887, 0.7631], ["O", 0.3208, 0.3621, 0.2319], ["La", 0.1294, 0.6378, 0.7278], ["O", 0.8664, 0.4301, 0.4786], ["O", 0.3774, 0.7595, 0.5641], ["O", 0.1304, 0.6081, 0.2437], ["O", 0.2084, 0.4926, 0.3577], ["O", 0.8073, 0.4686, 0.2311], ["Ti", 0.3885, 0.6038, 0.3579], ["O", 0.5508, 0.0047, 0.6389], ["O", 0.6216, 0.6286, 0.6645], ["O", 0.1898, 0.913, 0.2417], ["La", 0.253, 0.8623, 0.8508], ["La", 0.4736, 0.9986, 0.73], ["O", 0.6988, 0.1286, 0.5354], ["Ti", 0.7059, 0.971, 0.5183], ["La", 0.0175, 0.5102, 0.3974], ["La", 0.1404, 0.4826, 0.8487], ["Ti", 0.1169, 0.8735, 0.6294], ["O", 0.7253, 0.6663, 0.4076], ["O", 0.5532, 0.8409, 0.733], ["La", 0.5173, 0.4091, 0.6044], ["La", 0.6797, 0.162, 0.8539], ["O", 0.514, 0.3957, 0.4501], ["La", 0.3366, 0.7258, 0.4708], ["O", 0.2876, 0.623, 0.6702], ["La", 0.9573, 0.2871, 0.5039], ["O", 0.6891, 0.1905, 0.7597], ["O", 0.9151, 0.2388, 0.2828], ["O", 0.7022, 0.8622, 0.5703], ["La", 0.5771, 0.0037, 0.3887], ["O", 0.4031, 0.7787, 0.3717], ["La", 0.9393, 0.9581, 0.8531], ["O", 0.5906, 0.8628, 0.4694], ["O", 0.0728, 0.6473, 0.8342], ["O", 0.1767, 0.4869, 0.4944], ["O", 0.8498, 0.4861, 0.3378], ["O", 0.7399, 0.6729, 0.2966], ["O", 0.4725, 0.2114, 0.5563], ["O", 0.1502, 0.2037, 0.3126], ["O", 0.4809, 0.9501, 0.8266], ["La", 0.8414, 0.5366, 0.8496], ["O", 0.3232, 0.0095, 0.3388], ["La", 0.6261, 0.4472, 0.3685], ["O", 0.4589, 0.4919, 0.3388], ["O", 0.4236, 0.5907, 0.4316], ["La", 0.624, 0.2907, 0.4854], ["La", 0.1753, 0.0341, 0.7428], ["O", 0.1061, 0.6969, 0.4572], ["La", 0.0612, 0.1875, 0.6344], ["La", 0.5136, 0.7585, 0.8167], ["O", 0.3948, 0.962, 0.4649], ["O", 0.8818, 0.7703, 0.5029], ["La", 0.166, 0.4004, 0.2708], ["La", 0.8277, 0.7328, 0.7028], ["O", 0.5637, 0.0291, 0.2977], ["La", 0.7496, 0.2195, 0.6303], ["O", 0.6503, 0.3416, 0.6573], ["O", 0.3984, 0.6401, 0.2803], ["O", 0.1259, 0.2081, 0.7257], ["O", 0.0687, 0.4181, 0.7559], ["La", 0.9859, 0.11, 0.3748], ["La", 0.2431, 0.5148, 0.5852], ["La", 0.4033, 0.9862, 0.5652], ["O", 0.3068, 0.6261, 0.7849], ["O", 0.7662, 0.7168, 0.8631], ["O", 0.1269, 0.7207, 0.3413], ["La", 0.3346, 0.8271, 0.2876], ["O", 0.1773, 0.0236, 0.8399], ["O", 0.9717, 0.8717, 0.3528], ["O", 0.3722, 0.4837, 0.8701], ["O", 0.5355, 0.3262, 0.2847], ["O", 0.9914, 0.3503, 0.5981], ["O", 0.2924, 0.3725, 0.6398], ["O", 0.9362, 0.9081, 0.7672], ["La", 0.7064, 0.2624, 0.29], ["O", 0.453, 0.4235, 0.774], ["La", 0.5366, 0.7856, 0.6429], ["O", 0.614, 0.3358, 0.8469], ["O", 0.7541, 0.9271, 0.3608], ["O", 0.8205, 0.5708, 0.7607], ["H", 0.8862, 0.1554, 0.2638], ["H", 0.8117, 0.46, 0.1932], ["H", 0.1227, 0.601, 0.2055], ["H", 0.1788, 0.9052, 0.2036], ["H", 0.3847, 0.5074, 0.9072], ["H", 0.0904, 0.232, 0.8821], ["H", 0.7221, 0.6946, 0.8974], ["H", 0.3607, 0.7113, 0.9206]]}, "structure_after_r2scan": {"lattice_angstrom": [[11.424, 0.0, 0.0], [-5.712, 9.894, 0.0], [0.0, 0.0, 25.122]], "sites_fractional": [["W", 0.0869, 0.6122, 0.0557], ["Se", 0.7523, 0.2784, 0.9895], ["Se", 0.7532, 0.2783, 0.1225], ["W", 0.2521, 0.9463, 0.0559], ["Se", 0.9196, 0.6116, 0.9891], ["Se", 0.9209, 0.6139, 0.1215], ["W", 0.0857, 0.1118, 0.0551], ["Se", 0.7502, 0.7794, 0.9914], ["Se", 0.7546, 0.7803, 0.1235], ["W", 0.2526, 0.4418, 0.0567], ["Se", 0.9176, 0.1111, 0.9889], ["Se", 0.9203, 0.1133, 0.1227], ["W", 0.4205, 0.7795, 0.0568], ["Se", 0.088, 0.445, 0.9896], ["Se", 0.0853, 0.4436, 0.1224], ["W", 0.4178, 0.2785, 0.0561], ["Se", 0.085, 0.9444, 0.9885], ["Se", 0.0843, 0.9458, 0.1217], ["W", 0.5867, 0.6113, 0.058], ["Se", 0.2519, 0.2772, 0.9889], ["Se", 0.2507, 0.2752, 0.1231], ["W", 0.7519, 0.9465, 0.057], ["Se", 0.4209, 0.6098, 0.9921], ["Se", 0.4178, 0.6105, 0.1238], ["W", 0.5861, 0.1117, 0.0563], ["Se", 0.2527, 0.78, 0.9905], ["Se", 0.2532, 0.7802, 0.1224], ["W", 0.7529, 0.4452, 0.056], ["Se", 0.4198, 0.1126, 0.9893], ["Se", 0.4189, 0.1124, 0.1227], ["W", 0.9191, 0.7787, 0.0555], ["Se", 0.5861, 0.4467, 0.9899], ["Se", 0.5865, 0.4426, 0.1233], ["W", 0.9191, 0.2781, 0.0556], ["Se", 0.5862, 0.9456, 0.9896], ["Se", 0.5858, 0.9461, 0.1238], ["La", 0.6344, 0.3816, 0.7452], ["O", 0.0973, 0.2321, 0.8452], ["La", 0.3199, 0.4671, 0.7277], ["La", 0.1951, 0.913, 0.406], ["La", 0.5363, 0.5426, 0.2483], ["O", 0.8822, 0.1507, 0.6747], ["O", 0.4208, 0.1783, 0.7633], ["O", 0.7898, 0.0255, 0.8364], ["Ti", 0.8013, 0.8083, 0.3495], ["La", 0.6571, 0.6678, 0.4904], ["O", 0.1648, 0.8896, 0.5576], ["La", 0.3189, 0.379, 0.4673], ["O", 0.0306, 0.7186, 0.6565], ["O", 0.2557, 0.873, 0.759], ["O", 0.0028, 0.3027, 0.411], ["O", 0.6577, 0.2559, 0.3867], ["O", 0.9105, 0.3772, 0.8628], ["O", 0.0446, 0.9711, 0.6459], ["O", 0.89, 0.0624, 0.4816], ["La", 0.3219, 0.1734, 0.2844], ["O", 0.4508, 0.5259, 0.5411], ["La", 0.0512, 0.009, 0.5156], ["O", 0.3647, 0.7231, 0.8878], ["La", 0.3951, 0.2857, 0.8437], ["O", 0.7205, 0.5191, 0.541], ["O", 0.1637, 0.1055, 0.4385], ["La", 0.9723, 0.6883, 0.2808], ["La", 0.9646, 0.6416, 0.5276], ["O", 0.302, 0.9861, 0.6578], ["O", 0.1461, 0.2397, 0.5408], ["La", 0.9333, 0.1963, 0.7615], ["O", 0.3304, 0.3695, 0.2238], ["La", 0.1498, 0.6515, 0.7268], ["O", 0.8876, 0.4451, 0.4776], ["O", 0.3991, 0.7755, 0.5633], ["O", 0.1369, 0.6182, 0.2408], ["O", 0.2216, 0.5128, 0.3538], ["O", 0.8168, 0.4825, 0.2235], ["Ti", 0.402, 0.6148, 0.3552], ["O", 0.5715, 0.0194, 0.636], ["O", 0.6409, 0.6415, 0.6667], ["O", 0.2171, 0.9404, 0.2401], ["La", 0.2758, 0.8751, 0.8483], ["La", 0.4944, 0.0228, 0.7257], ["O", 0.7185, 0.1435, 0.5331], ["Ti", 0.7257, 0.9865, 0.5148], ["La", 0.0317, 0.5229, 0.396], ["La", 0.1575, 0.4952, 0.8491], ["Ti", 0.1387, 0.8871, 0.6287], ["O", 0.732, 0.6857, 0.4025], ["O", 0.5775, 0.8666, 0.7291], ["La", 0.5382, 0.4253, 0.6034], ["La", 0.6997, 0.1793, 0.8524], ["O", 0.5364, 0.416, 0.4498], ["La", 0.3572, 0.7369, 0.4689], ["O", 0.3072, 0.6388, 0.671], ["La", 0.9785, 0.303, 0.503], ["O", 0.7136, 0.2136, 0.7611], ["O", 0.9298, 0.2758, 0.2581], ["O", 0.7261, 0.8777, 0.5664], ["La", 0.5835, 0.022, 0.3873], ["O", 0.4186, 0.7906, 0.3695], ["La", 0.958, 0.9725, 0.8529], ["O", 0.6103, 0.8778, 0.4661], ["O", 0.0929, 0.6631, 0.8384], ["O", 0.1974, 0.5008, 0.494], ["O", 0.8628, 0.5042, 0.3359], ["O", 0.7515, 0.69, 0.2917], ["O", 0.4939, 0.229, 0.5549], ["O", 0.1558, 0.2163, 0.3104], ["O", 0.5028, 0.9739, 0.8245], ["La", 0.8621, 0.5518, 0.8482], ["O", 0.3437, 0.0228, 0.3413], ["La", 0.6395, 0.4647, 0.3668], ["O", 0.4546, 0.4854, 0.3343], ["O", 0.4387, 0.6003, 0.4278], ["La", 0.647, 0.31, 0.4849], ["La", 0.193, 0.0478, 0.7414], ["O", 0.128, 0.7101, 0.4562], ["La", 0.0857, 0.207, 0.6343], ["La", 0.5501, 0.7997, 0.8126], ["O", 0.414, 0.9759, 0.4634], ["O", 0.9053, 0.7859, 0.4979], ["La", 0.1786, 0.4111, 0.2695], ["La", 0.8498, 0.7502, 0.7008], ["O", 0.5769, 0.0471, 0.2943], ["La", 0.7702, 0.2369, 0.628], ["O", 0.6576, 0.3444, 0.6591], ["O", 0.4178, 0.6545, 0.2775], ["O", 0.149, 0.2249, 0.7268], ["O", 0.0867, 0.4314, 0.7586], ["La", 0.0036, 0.119, 0.3794], ["La", 0.2631, 0.5306, 0.585], ["La", 0.4234, 0.0027, 0.5621], ["O", 0.328, 0.6454, 0.7874], ["O", 0.801, 0.73, 0.8725], ["O", 0.1402, 0.7366, 0.3395], ["La", 0.347, 0.8383, 0.2874], ["O", 0.1994, 0.0372, 0.8425], ["O", 0.9829, 0.8836, 0.351], ["O", 0.3351, 0.444, 0.8853], ["O", 0.5522, 0.3426, 0.2805], ["O", 0.0106, 0.3679, 0.597], ["O", 0.3157, 0.391, 0.6407], ["O", 0.9533, 0.929, 0.7672], ["La", 0.7217, 0.2792, 0.2875], ["O", 0.4753, 0.4461, 0.7805], ["La", 0.5573, 0.8025, 0.6391], ["O", 0.6283, 0.346, 0.8502], ["O", 0.7749, 0.9519, 0.3566], ["O", 0.8447, 0.5894, 0.7596], ["H", 0.9031, 0.1811, 0.257], ["H", 0.8775, 0.464, 0.2032], ["H", 0.1277, 0.6098, 0.2027], ["H", 0.2019, 0.9337, 0.2023], ["H", 0.404, 0.5365, 0.8924], ["H", 0.1206, 0.2532, 0.8824], ["H", 0.7274, 0.693, 0.8977], ["H", 0.3987, 0.7434, 0.9235]]}, "definitions": "The barrier for holes is the channel's valence edge less the insulator's, and that for electrons is the insulator's conduction edge less the channel's. By our own rule, the glass's valence edge passes over one filled level for every 20 anions, which in oxides usually puts it 0.2 to 0.7 eV under the highest, and with nitrogen can put it further. Its conduction edge passes over up to as many empty levels that are spread over fewer than ten atoms.", "run_times": ["r²SCAN and HSE06 on the channel in our DFT code, 2 runs (3 to 12 atoms): 24 to 45 s each on 16 vCPUs (AMD EPYC, Intel Xeon).", "melt, quench and vibrations of the glass with PET-MAD, 6 runs (92 atoms): 1,781 to 1,910 s each on 4 vCPUs (AMD EPYC).", "r²SCAN relaxation of the glass in our DFT code, 6 runs (92 atoms): 167 to 620 s each on 16 vCPUs (AMD EPYC).", "levels of the glass in our DFT code, once with HSE06 and twice with dielectric-dependent PBE0, 6 runs (92 atoms): 241 to 458 s each on 16 vCPUs (AMD EPYC, Intel Xeon).", "melt and quench of the film with PET-MAD, 16 runs (119 atoms): 1,855 to 2,255 s each on 4 vCPUs (AMD EPYC).", "relaxation of the sheet on the film with PET-MAD and D3, 16 runs (155 atoms): 254 to 680 s each on 4 vCPUs (AMD EPYC).", "r²SCAN+rVV10 relaxation of the stack in our DFT code, 15 runs (155 atoms): 105 to 240 s each on 16 vCPUs (AMD EPYC, Intel Xeon).", "r²SCAN+rVV10 relaxation of the stack in our DFT code, with no result as it stopped with an error, 2 runs: 330 to 452 s each on 16 vCPUs (AMD EPYC)."]}